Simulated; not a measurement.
{"material": "Au(111) on SnO₂(101) (rutile structure)", "family": "metal films on oxides and halides", "design": {"metal": "Au(111)", "substrate": "SnO2(101)"}, "interface": "Au(111) on SnO₂(101) (rutile structure)", "metal_structure": "fcc", "model": "A clean film on a clean face, at 0 K. It is strained to a common cell with at least six of its atoms to a layer, and never to a smaller one or a multiple of that, even where the two lattices match, so it usually meets the face at many different sites. The work of adhesion is the work to part them, or twice the metal's surface energy if that is less. The contact angle follows from it by the Young–Dupré equation.", "method": "r²SCAN+rVV10 with PAW at 450 eV, in the DFT code. The learned potential PET-MAD searched for the face's reconstruction and the film's placing, and DFT relaxed the lowest that it found, with the ceramic's lower half held and the film's outer layers rigid. There is no dipole correction. Each material's crystal and surface energy, and an insulator's band edges, were calculated once beforehand, and aren't among this design's timed runs.", "check_against_measurements": {"summary": "The work of adhesion was compared with published wetting, mostly read at second hand (Harding 1970, Ogino 1973, Li 1992, Gladkikh 2015, and others). Nearly all is of liquid drops, whose works were divided by 0.78, the median ratio of the liquids' measured tensions to the calculated surface energies. On 46 pairs, changes were 0.73 J/m² off, against 0.84 for predicting none, but changes of substrate alone were no better than predicting none, and Fe, Co and Ni on silica came out about 1 J/m² too low. So the least change is supported only for a change of metal. A single contact angle, fitted to all pairs, does better, at 0.60. Pairs that reacted in the laboratory were left out, though some are allowed here, such as Ti on MgO. The angle was not scored, and the height and the barrier are unchecked. Three pairs that were found later, on Y₂O₃ and BaTiO₃, were missed by 0.4 to 0.6 J/m², and leave those figures nearly as they are. Only 16 of the listed crystals were compared, so the rest are unchecked, as are films of Sb, Bi and compounds.", "properties": {"work of adhesion": {"bar": "missed, with an error in a change of 0.73 J/m² where at most 0.45 was allowed, and 73% of signs right where 80% were needed", "least_change_taken_as_resolved": "0.8 J/m²"}}, "failed": {"a work of adhesion's change between two substrates": "an error in a change of 0.68 J/m², against a bar of 0.45 and 0.60 for predicting no change"}}, "warnings": ["A barrier below about 1 eV may be no barrier at all, since r²SCAN's Fermi level stops near its own conduction edge, which lies up to 0.8 eV below HSE06's."], "work_of_adhesion_J_per_m2": 1.03, "work_to_part_J_per_m2": 1.03, "work_to_part_before_sides_relax_J_per_m2": 1.23, "work_to_part_by_PET_MAD_J_per_m2": 0.45, "given_back_as_sides_relax_J_per_m2": {"film": 0.04, "ceramic": 0.16}, "contact_angle_degrees": 99, "metal_surface_energy_J_per_m2": 1.22, "ceramic_surface_energy_mean_of_both_faces_J_per_m2": 1.94, "first_layer_above_highest_ceramic_atom_angstrom": 2.13, "first_layer_to_nearest_ceramic_atom": {"Au–O": {"least_angstrom": 2.33, "mean_angstrom": 2.67, "film_atoms": 15, "film_atoms_near_the_least": 8, "near_means_within_angstrom": 0.35}, "Au–Sn": {"least_angstrom": 2.84, "mean_angstrom": 3.33, "film_atoms": 15, "film_atoms_near_the_least": 4, "near_means_within_angstrom": 0.35}}, "in_the_top_angstrom_of_a_cell_of_the_bare_face": "2 O and 2 Sn", "area_angstrom2": 108.6, "film_principal_strains": [0.0267, -0.031], "angle_as_laid_between_film_shortest_in_plane_bond_and_face_shortest_repeat_degrees": 7.6, "k_mesh": [4, 2, 1], "electron_barrier_with_HSE06_edges_eV": 0.07, "ceramic_HSE06_gap_on_its_mesh_eV": 2.92, "barrier_range_over_the_middle_atoms_eV": 0.26, "barrier_definition": "The bulk's HSE06 conduction edge, lined up on the electrostatic potential at the slab's middle atoms, less the slab's r²SCAN+rVV10 Fermi level. The range is the span of those atoms' line-ups. That span is between single sites of a thin, relaxed slab, and isn't the mean's error. In 173 test designs the innermost atoms alone moved the mean by at most about 0.25 eV.", "bulk_HSE06_and_r2SCAN_edges_seconds_on_16_CPUs": 33, "structure_relaxed_by_PET_MAD": {"cell_angstrom": [[-5.723, 4.746, 0.0], [-11.445, -9.492, 0.0], [0.0, 0.0, 30.052]], "elements": ["O", "O", "O", "O", "O", "O", "O", "O", "Sn", "Sn", "Sn", "Sn", "Sn", "Sn", "Sn", "Sn", "O", "O", "O", "O", "O", "O", "O", "O", "O", "O", "O", "O", "O", "O", "O", "O", "Sn", "Sn", "Sn", "Sn", "Sn", "Sn", "Sn", "Sn", "O", "O", "O", "O", "O", "O", "O", "O", "O", "O", "O", "O", "O", "O", "O", "O", "Sn", "Sn", "Sn", "Sn", "Sn", "Sn", "Sn", "Sn", "O", "O", "O", "O", "O", "O", "O", "O", "O", "O", "O", "O", "O", "O", "O", "O", "Sn", "Sn", "Sn", "Sn", "Sn", "Sn", "Sn", "Sn", "O", "O", "O", "O", "O", "O", "O", "O", "Au", "Au", "Au", "Au", "Au", "Au", "Au", "Au", "Au", "Au", "Au", "Au", "Au", "Au", "Au", "Au", "Au", "Au", "Au", "Au", "Au", "Au", "Au", "Au", "Au", "Au", "Au", "Au", "Au", "Au", "Au", "Au", "Au", "Au", "Au", "Au", "Au", "Au", "Au", "Au", "Au", "Au", "Au", "Au", "Au", "Au", "Au", "Au", "Au", "Au", "Au", "Au", "Au", "Au", "Au", "Au", "Au", "Au", "Au", "Au"], "positions_angstrom": [[-10.462, -1.494, 5.5], [-10.462, -6.24, 5.5], [-4.739, 3.252, 5.5], [-4.739, -1.494, 5.5], [-7.601, -0.881, 5.5], [-7.601, -5.627, 5.5], [-13.323, -5.627, 5.5], [-1.878, -0.881, 5.5], [-6.362, -2.191, 6.372], [-12.085, -2.191, 6.372], [-12.085, -6.936, 6.372], [-6.362, 2.555, 6.372], [-9.223, -4.93, 6.372], [-14.946, -4.93, 6.372], [-3.501, -0.184, 6.372], [-9.223, -0.184, 6.372], [-8.072, -3.282, 7.063], [-13.795, -3.282, 7.063], [-2.35, 1.464, 7.063], [-8.072, 1.464, 7.063], [-10.933, -3.838, 7.063], [-10.933, -8.584, 7.063], [-5.211, 0.908, 7.063], [-5.211, -3.838, 7.063], [-6.555, -1.454, 8.25], [-12.278, -1.454, 8.25], [-12.278, -6.2, 8.25], [-6.555, 3.292, 8.25], [-9.416, -0.92, 8.251], [-9.416, -5.666, 8.251], [-15.139, -5.666, 8.251], [-3.694, -0.92, 8.251], [-8.227, -2.419, 8.975], [-13.949, -2.419, 8.975], [-13.949, -7.165, 8.975], [-8.227, 2.327, 8.975], [-11.088, -4.701, 8.975], [-16.811, -4.701, 8.975], [-5.366, 0.045, 8.975], [-11.088, 0.045, 8.975], [-7.017, -3.824, 9.797], [-12.74, -3.824, 9.797], [-1.295, 0.922, 9.797], [-7.017, 0.922, 9.797], [-9.879, -3.295, 9.797], [-9.879, -8.041, 9.797], [-4.156, 1.451, 9.797], [-4.156, -3.295, 9.797], [-11.2, -0.884, 10.865], [-11.174, -5.621, 10.876], [-5.454, 3.88, 10.859], [-5.469, -0.889, 10.84], [-8.34, -1.509, 10.869], [-8.342, -6.245, 10.875], [-14.029, -6.237, 10.849], [-2.59, -1.473, 10.843], [-10.038, -2.367, 11.664], [-10.028, -7.109, 11.672], [-4.278, 2.408, 11.606], [-4.279, -2.33, 11.606], [-7.183, -4.769, 11.644], [-12.855, -4.771, 11.657], [-1.406, -0.004, 11.645], [-7.162, -0.04, 11.606], [-5.95, -3.275, 12.379], [-11.725, -3.246, 12.472], [-11.68, -8.035, 12.514], [-5.947, 1.434, 12.358], [-8.836, -3.832, 12.498], [-14.561, -3.886, 12.401], [-3.104, 0.901, 12.371], [-8.796, 0.953, 12.395], [-10.146, -1.432, 13.569], [-10.12, -6.252, 13.615], [-4.426, 3.19, 13.538], [-4.442, -1.461, 13.545], [-7.267, -0.844, 13.555], [-7.278, -5.573, 13.596], [-13.011, -5.713, 13.573], [-1.603, -0.933, 13.538], [-6.148, -2.466, 14.209], [-11.908, -2.388, 14.342], [-11.809, -7.235, 14.432], [-6.179, 2.235, 14.184], [-9.006, -4.649, 14.396], [-14.712, -4.73, 14.239], [-3.33, 0.122, 14.206], [-9.01, 0.137, 14.226], [-7.756, -3.127, 15.158], [-13.574, -3.302, 15.115], [-2.077, 1.349, 15.164], [-7.76, 1.472, 15.157], [-10.675, -3.757, 15.154], [-10.667, -8.864, 15.136], [-4.942, 0.915, 15.14], [-4.882, -3.792, 15.129], [-4.592, -1.219, 17.41], [-7.649, 2.595, 17.364], [-4.936, 1.633, 17.392], [-6.917, -3.143, 17.427], [-9.928, 0.701, 17.418], [-7.236, -0.296, 17.428], [-9.016, -5.144, 17.183], [-12.115, -1.252, 17.163], [-9.513, -2.103, 17.364], [-11.394, -6.8, 17.167], [-14.391, -3.131, 17.356], [-11.662, -4.071, 17.39], [-13.674, -8.81, 17.402], [-16.73, -5.009, 17.316], [-14.062, -5.938, 17.322], [-5.574, 0.119, 19.811], [-2.868, -0.826, 19.745], [-5.917, 2.978, 19.692], [-7.875, -1.819, 19.812], [-5.224, -2.762, 19.788], [-8.268, 1.056, 19.786], [-10.113, -3.734, 19.772], [-7.485, -4.704, 19.743], [-10.546, -0.871, 19.774], [-12.399, -5.603, 19.745], [-9.745, -6.567, 19.692], [-12.783, -2.767, 19.763], [-14.703, -7.48, 19.772], [-12.019, -8.414, 19.739], [-15.082, -4.637, 19.75], [-6.585, 1.391, 22.185], [-3.914, 0.442, 22.185], [-1.244, -0.507, 22.185], [-8.874, -0.507, 22.185], [-6.203, -1.457, 22.185], [-3.533, -2.406, 22.185], [-11.163, -2.406, 22.185], [-8.492, -3.355, 22.185], [-5.822, -4.304, 22.185], [-13.452, -4.304, 22.185], [-10.781, -5.253, 22.185], [-8.111, -6.202, 22.185], [-15.741, -6.202, 22.185], [-13.07, -7.152, 22.185], [-10.4, -8.101, 22.185], [-4.55, -1.14, 24.552], [-7.602, 2.657, 24.552], [-4.932, 1.707, 24.552], [-6.839, -3.038, 24.552], [-9.891, 0.758, 24.552], [-7.221, -0.191, 24.552], [-9.128, -4.937, 24.552], [-12.18, -1.14, 24.552], [-9.51, -2.089, 24.552], [-11.417, -6.835, 24.552], [-14.469, -3.038, 24.552], [-11.799, -3.988, 24.552], [-13.706, -8.734, 24.552], [-16.758, -4.937, 24.552], [-14.088, -5.886, 24.552]]}, "structure_relaxed_by_DFT": {"cell_angstrom": [[-5.723, 4.746, 0.0], [-11.445, -9.492, 0.0], [0.0, 0.0, 30.052]], "elements": ["O", "O", "O", "O", "O", "O", "O", "O", "Sn", "Sn", "Sn", "Sn", "Sn", "Sn", "Sn", "Sn", "O", "O", "O", "O", "O", "O", "O", "O", "O", "O", "O", "O", "O", "O", "O", "O", "Sn", "Sn", "Sn", "Sn", "Sn", "Sn", "Sn", "Sn", "O", "O", "O", "O", "O", "O", "O", "O", "O", "O", "O", "O", "O", "O", "O", "O", "Sn", "Sn", "Sn", "Sn", "Sn", "Sn", "Sn", "Sn", "O", "O", "O", "O", "O", "O", "O", "O", "O", "O", "O", "O", "O", "O", "O", "O", "Sn", "Sn", "Sn", "Sn", "Sn", "Sn", "Sn", "Sn", "O", "O", "O", "O", "O", "O", "O", "O", "Au", "Au", "Au", "Au", "Au", "Au", "Au", "Au", "Au", "Au", "Au", "Au", "Au", "Au", "Au", "Au", "Au", "Au", "Au", "Au", "Au", "Au", "Au", "Au", "Au", "Au", "Au", "Au", "Au", "Au", "Au", "Au", "Au", "Au", "Au", "Au", "Au", "Au", "Au", "Au", "Au", "Au", "Au", "Au", "Au", "Au", "Au", "Au", "Au", "Au", "Au", "Au", "Au", "Au", "Au", "Au", "Au", "Au", "Au", "Au"], "positions_angstrom": [[-10.462, -1.494, 5.5], [-10.462, -6.24, 5.5], [-4.739, 3.252, 5.5], [-4.739, -1.494, 5.5], [-7.601, -0.881, 5.5], [-7.601, -5.627, 5.5], [-13.323, -5.627, 5.5], [-1.878, -0.881, 5.5], [-6.362, -2.191, 6.372], [-12.085, -2.191, 6.372], [-12.085, -6.936, 6.372], [-6.362, 2.555, 6.372], [-9.223, -4.93, 6.372], [-14.946, -4.93, 6.372], [-3.501, -0.184, 6.372], [-9.223, -0.184, 6.372], [-8.072, -3.282, 7.063], [-13.795, -3.282, 7.063], [-2.35, 1.464, 7.063], [-8.072, 1.464, 7.063], [-10.933, -3.838, 7.063], [-10.933, -8.584, 7.063], [-5.211, 0.908, 7.063], [-5.211, -3.838, 7.063], [-6.555, -1.454, 8.25], [-12.278, -1.454, 8.25], [-12.278, -6.2, 8.25], [-6.555, 3.292, 8.25], [-9.416, -0.92, 8.251], [-9.416, -5.666, 8.251], [-15.139, -5.666, 8.251], [-3.694, -0.92, 8.251], [-8.227, -2.419, 8.975], [-13.949, -2.419, 8.975], [-13.949, -7.165, 8.975], [-8.227, 2.327, 8.975], [-11.088, -4.701, 8.975], [-16.811, -4.701, 8.975], [-5.366, 0.045, 8.975], [-11.088, 0.045, 8.975], [-7.017, -3.824, 9.797], [-12.74, -3.824, 9.797], [-1.295, 0.922, 9.797], [-7.017, 0.922, 9.797], [-9.879, -3.295, 9.797], [-9.879, -8.041, 9.797], [-4.156, 1.451, 9.797], [-4.156, -3.295, 9.797], [-11.192, -0.891, 10.843], [-11.173, -5.637, 10.852], [-5.457, 3.86, 10.838], [-5.464, -0.901, 10.824], [-8.332, -1.492, 10.842], [-8.328, -6.236, 10.853], [-14.033, -6.23, 10.833], [-2.593, -1.471, 10.831], [-10.017, -2.359, 11.657], [-10.002, -7.107, 11.677], [-4.267, 2.403, 11.625], [-4.27, -2.341, 11.625], [-7.16, -4.768, 11.65], [-12.85, -4.777, 11.66], [-1.402, -0.01, 11.65], [-7.144, -0.04, 11.622], [-5.949, -3.275, 12.392], [-11.705, -3.256, 12.436], [-11.675, -8.027, 12.467], [-5.947, 1.446, 12.363], [-8.83, -3.837, 12.456], [-14.548, -3.882, 12.42], [-3.099, 0.895, 12.387], [-8.8, 0.926, 12.394], [-10.132, -1.455, 13.542], [-10.109, -6.239, 13.586], [-4.407, 3.216, 13.525], [-4.417, -1.471, 13.53], [-7.252, -0.871, 13.534], [-7.266, -5.588, 13.569], [-12.98, -5.692, 13.551], [-1.573, -0.924, 13.527], [-6.116, -2.457, 14.242], [-11.886, -2.403, 14.306], [-11.804, -7.226, 14.382], [-6.146, 2.266, 14.199], [-8.994, -4.648, 14.355], [-14.678, -4.738, 14.284], [-3.297, 0.09, 14.238], [-8.98, 0.093, 14.237], [-7.759, -3.16, 15.112], [-13.552, -3.255, 15.087], [-2.062, 1.4, 15.118], [-7.748, 1.472, 15.105], [-10.662, -3.778, 15.126], [-10.657, -8.8, 15.093], [-4.932, 0.91, 15.093], [-4.876, -3.841, 15.087], [-4.526, -1.217, 17.225], [-7.584, 2.618, 17.256], [-4.882, 1.64, 17.318], [-6.824, -3.118, 17.363], [-9.854, 0.703, 17.349], [-7.178, -0.298, 17.282], [-8.97, -5.101, 17.187], [-12.064, -1.213, 17.119], [-9.446, -2.102, 17.26], [-11.343, -6.802, 17.153], [-14.372, -3.117, 17.296], [-11.64, -4.049, 17.31], [-13.638, -8.812, 17.332], [-16.688, -5.035, 17.223], [-14.01, -5.922, 17.119], [-5.526, 0.144, 19.662], [-2.852, -0.804, 19.624], [-5.896, 3.001, 19.593], [-7.827, -1.778, 19.681], [-5.157, -2.712, 19.664], [-8.202, 1.082, 19.651], [-10.056, -3.702, 19.645], [-7.422, -4.665, 19.652], [-10.494, -0.841, 19.659], [-12.385, -5.572, 19.62], [-9.711, -6.545, 19.621], [-12.732, -2.742, 19.639], [-14.663, -7.441, 19.639], [-11.982, -8.385, 19.619], [-15.046, -4.62, 19.616], [-6.577, 1.451, 22.017], [-3.906, 0.501, 22.017], [-1.236, -0.448, 22.017], [-8.866, -0.448, 22.017], [-6.195, -1.397, 22.017], [-3.525, -2.346, 22.017], [-11.155, -2.346, 22.017], [-8.484, -3.295, 22.017], [-5.814, -4.244, 22.017], [-13.444, -4.244, 22.017], [-10.773, -5.194, 22.017], [-8.103, -6.143, 22.017], [-15.733, -6.143, 22.017], [-13.062, -7.092, 22.017], [-10.392, -8.041, 22.017], [-4.542, -1.081, 24.385], [-7.594, 2.716, 24.385], [-4.924, 1.767, 24.385], [-6.831, -2.979, 24.385], [-9.883, 0.818, 24.385], [-7.213, -0.131, 24.385], [-9.12, -4.877, 24.385], [-12.172, -1.081, 24.385], [-9.502, -2.03, 24.385], [-11.409, -6.776, 24.385], [-14.461, -2.979, 24.385], [-11.791, -3.928, 24.385], [-13.698, -8.674, 24.385], [-16.75, -4.877, 24.385], [-14.08, -5.826, 24.385]]}, "run_times": ["search of a film's placings with PET-MAD (156 atoms): 131 s on 16 vCPUs (AMD EPYC).", "r²SCAN+rVV10 relaxation of a slab, 5 runs (60 to 156 atoms): 144 to 618 s each on 16 vCPUs (AMD EPYC, Intel Xeon).", "r²SCAN+rVV10 levels of a slab (156 atoms): 186 s on 16 vCPUs (Intel Xeon)."]}